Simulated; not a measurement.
{"formula": "NaHoNiWO6", "space_group": "P2_1", "property": "lattice thermal conductivity", "of": {"temperature_K": 300}, "method": {"name": "the phonons' Boltzmann equation with three-phonon, four-phonon and isotope scattering but none by spins, and wave-like tunnelling between branches, on forces from r²SCAN+U", "program": "Our DFT code, phono3py 4.13 and FourPhonon 1.3, with our own scripts for the force constants", "known_error": "In our test of r²SCAN near 300 K on 44 crystals that are bonded in three dimensions, it lay typically 13% above single crystals' measured values and 50% above polycrystals', and one in ten was off by a factor of 2. None of those was a metal or a magnet, or held hydrogen."}, "notes": ["The crystal is taken as perfectly ordered, and any mixing of its elements on one kind of site, as in a solid solution, would usually lower the conductivity, and greatly if their masses differ widely.", "The conductivity is a mean over directions, for the perfect lattice as it is at 0 K, whether or not that survives to this temperature.", "The force constants were fitted to the forces in 70 randomly displaced supercells, with Born charges found by perturbation theory in our DFT code with PBEsol+U, on the crystal as relaxed in that, with a U of 6.2 eV on Ni and 6.2 eV on W.", "The forces are those of the antiferromagnetic state that was calculated, at 0 K. Heat that the spins carry is left out, and so is their scattering of phonons. That scattering would lower the lattice's part, above all where the spins are disordered. In our test at 300 K, MnF₂, MnO and MnTe, and NiO and Fe₂O₃ with a U, came out at 0.7 to 1.4 times their measured conductivities, but Cr₂O₃ at 3.4 times.", "The strongest bonds set the cubic forces' share, which says little of a loosely held atom.", "The carriers' medians are weighted by the heat that each mode carries, and that of the free path needn't be the product of the other two. These medians follow whichever modes still carry the heat, so more scattering can raise them.", "Branches are counted from the lowest at each wavevector.", "The phonons' mesh has 315 wavevectors, and a listed mode's share of the heat is that of all its equivalent wavevectors together. The modes nearest Γ also stand for the longer waves that the mesh misses, so their shares, and those of the lowest frequencies, depend on the mesh.", "Tunnelling between branches is in the conductivity, and is left out of the shares of the heat and of the medians.", "The 4f levels of Ho, which scatter phonons and hold heat in a real crystal, are left out.", "The heat capacity and the diffusivity too are the vibrations' alone.", "Wavevectors q are in the reciprocal axes of the conventional cell.", "Our tests of these vibrations against measurement had no crystal with a partly filled 4f shell in the core.", "The values leave out spin–orbit coupling.", "The remaining notes are on the crystal's structure and ground state.", "Ho is calculated as trivalent, with its 4f electrons held in the core, so their moment and levels are left out. Its PAW file is pslibrary's, regenerated with an added f projector that was set by agreement with VASP.", "In our tests on oxides of divalent Mn or Ni, the gap in r²SCAN with a U was mostly too narrow, by up to 1.8 eV.", "With spin–orbit coupling a gap in r²SCAN+U is usually too narrow, so it needn't be nearer the real one than the gap without.", "The ground state's values with spin–orbit coupling are our DFT code's without it, plus the changes that VASP finds in r²SCAN+U, since our DFT code can't add it with our PAW files that hold 4f electrons in the core.", "r²SCAN+U can choose the wrong magnetic order, or give one to a crystal that really has none."], "caution": "The crystal's structure or ground state is in some doubt; see the notes after the results.", "structure": {"cell": {"a": 5.298, "b": 5.492, "c": 7.731, "beta": 90.11}, "sites": [["Na", "2a", 0.2458, 0, 0.0016], ["Ho", "2a", 0.2659, 0.1056, 0.5007], ["Ni", "2a", 0.2498, 0.5445, 0.7497], ["W", "2a", 0.239, 0.5394, 0.2348], ["O", "2a", 0.0565, 0.2185, 0.779], ["O", "2a", 0.0762, 0.238, 0.2167], ["O", "2a", 0.1423, 0.5039, 0.4955], ["O", "2a", 0.3293, 0.5696, 0.0095], ["O", "2a", 0.4385, 0.8193, 0.3155], ["O", "2a", 0.4649, 0.845, 0.6854]], "relaxed_in": "r²SCAN+U (U = 2.4 eV on Ni and 3 eV on W)", "starting_structure": "a calculated one from the Open Quantum Materials Database"}, "values": {"conductivity_W_per_m_K": 4.3, "conductivity_by_axis_W_per_m_K": {"a": 4.7, "b": 4.6, "c": 3.7}, "isotopically_pure_conductivity_W_per_m_K": 4.3, "conductivity_in_100_nm_grains_W_per_m_K": 2.7, "conductivity_by_axis_within_one_100_nm_grain_W_per_m_K": {"a": 2.9, "b": 3.1, "c": 2.2}, "frequency_below_which_heat_is_carried_in_100_nm_grains_cm-1": {"50%": 60, "90%": 187}, "percent_of_heat_by_the_lowest_three_branches_in_100_nm_grains": 78, "lattice_thermal_diffusivity_mm2_per_s": 1.5, "isochoric_heat_capacity_MJ_per_m3_K": 2.86, "heat_carriers": {"median_free_path_nm": 58, "median_speed_km_per_s": 2.8, "median_lifetime_ps": 17, "percent_of_heat_capacity_that_carries_half_the_heat": 0.35}, "frequency_below_which_heat_is_carried_cm-1": {"50%": 49, "90%": 127}, "percent_of_heat_by_frequency_cm-1": {"0 to 25": 9, "25 to 50": 42, "50 to 75": 31, "75 to 100": 6, "100 to 125": 2, "125 to 150": 2, "150 to 175": 2, "175 to 200": 1, "200 to 225": 1, "over 225": 5}, "percent_of_heat_by_branch": {"1": 32, "2": 27, "3": 28, "4": 1, "5": 1, "6": 0, "7 to 60": 11}, "modes_that_carry_the_most_heat": [{"branch": 3, "at": "q = (1/9, 0, 0)", "equivalent_wavevectors": 2, "frequency_cm-1": 39, "speed_km_per_s": 5.4, "lifetime_ps": 47, "percent_of_heat": 5.9}, {"branch": 1, "at": "q = (0, 0, 1/5)", "equivalent_wavevectors": 2, "frequency_cm-1": 25, "speed_km_per_s": 2.8, "lifetime_ps": 82, "percent_of_heat": 3.8}, {"branch": 3, "at": "q = (0, 1/7, 0)", "equivalent_wavevectors": 2, "frequency_cm-1": 49, "speed_km_per_s": 5.3, "lifetime_ps": 23, "percent_of_heat": 3.8}, {"branch": 2, "at": "q = (0, 0, 1/5)", "equivalent_wavevectors": 2, "frequency_cm-1": 27, "speed_km_per_s": 2.9, "lifetime_ps": 71, "percent_of_heat": 3.5}, {"branch": 3, "at": "q = (0, 0, 1/5)", "equivalent_wavevectors": 2, "frequency_cm-1": 46, "speed_km_per_s": 5.1, "lifetime_ps": 21, "percent_of_heat": 3.2}, {"branch": 2, "at": "q = (1/9, 1/7, 0)", "equivalent_wavevectors": 4, "frequency_cm-1": 34, "speed_km_per_s": 3.0, "lifetime_ps": 38, "percent_of_heat": 3.2}, {"branch": 1, "at": "q = (1/9, 0, 0)", "equivalent_wavevectors": 2, "frequency_cm-1": 21, "speed_km_per_s": 3.1, "lifetime_ps": 75, "percent_of_heat": 3.2}, {"branch": 1, "at": "q = (1/9, 1/7, 0)", "equivalent_wavevectors": 4, "frequency_cm-1": 31, "speed_km_per_s": 2.7, "lifetime_ps": 43, "percent_of_heat": 2.9}], "heat_capacity_weighted_anharmonic_linewidth_percent_of_frequency": 2.4, "cubic_forces_at_classical_thermal_displacements_percent_of_harmonic": 16, "four_phonon_percent_of_heat_carrying_phonons_scattering": 5, "tunnelling_percent_of_conductivity": 9}, "ground_state": {"method": "r²SCAN+U", "program": "our DFT code", "energy_above_hull_meV_per_atom": 8, "magnetic_order_without_4f_moments": "antiferromagnetic"}, "notes_on_the_results": {"notes": ["The conductivity would be 4% higher without four-phonon scattering, and unchanged in the relaxation-time approximation.", "Our own correction for the longest sound waves, which phono3py's mesh samples poorly, gives 19% of the conductivity.", "The grains' walls are taken to scatter every phonon. The conductivity in grains includes 0.40 W/(m K) of tunnelling, which was calculated again with the walls' scattering added to the modes' widths. The values by axis within one grain include tunnelling.", "Tunnelling isn't calculated again for the mean values without four-phonon scattering and with one isotope of each element, but is held at 0.40 W/(m K).", "By the fitted force constants, the lowest optical mode at Γ is 88 cm⁻¹, moving the atoms mostly along a, with 54% of its kinetic energy on W, 25% on Ho and 12% on O; and the lowest mode of the waves that double the cell, at q = (0, 0, 1/2), is 49 cm⁻¹, moving the atoms mostly along a, with 42% of its kinetic energy on Ho, 34% on W and 15% on O. A mode can be low because its atoms are heavy, so these shares needn't show which atom is held most loosely.", "A separate calculation of its harmonic spectrum, by frozen waves, found no imaginary mode at its own wavevectors.", "The remaining notes are on the crystal's structure and ground state.", "The ground state's band edges weren't searched for again with spin–orbit coupling, so its gap with that may be too wide."]}, "run_times": {"this_property": ["Drawing of randomly displaced supercells: 5 s on 4 vCPUs (AMD EPYC).", "Our DFT code, r²SCAN+U single point, 74 runs (spin-polarised): from 41 s (200 atoms, 1 k-point) to 4.5 min (200 atoms, 4 k-points) on 16 vCPUs (Intel Xeon), summing to 2.4 h.", "Our DFT code, PBEsol+U single point, 2 runs (40 atoms, spin-polarised): 46 s (24 k-points) and 3.0 min (96 k-points) on 16 vCPUs (Intel Xeon).", "Our DFT code, PBEsol+U relaxation (40 atoms, 24 k-points, spin-polarised, 8 steps): 2.9 min on 16 vCPUs (Intel Xeon).", "Our DFT code, PBEsol+U single point with band energies, 3 runs (40 atoms, 96 k-points, spin-polarised): from 4.2 min (bands at 9 k-points) to 8.7 min (bands at 74 k-points) on 16 vCPUs (Intel Xeon), summing to 20 min.", "Our DFT code, PBEsol+U DFPT permittivity and Born charges with their ground state (40 atoms, 24 k-points, 96-point k-mesh for the field's response in a reduced basis, spin-polarised): 23 min on 16 vCPUs (Intel Xeon).", "phono3py and FourPhonon, phonon Boltzmann transport with three-phonon scattering and randomly sampled four-phonon processes, after a fit of force constants to given forces (20 atoms, 315 three-phonon q-points): 11 min on 16 vCPUs (AMD EPYC).", "Together these used 55 vCPU-hours."]}}